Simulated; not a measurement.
{"formula": "CuAu3Zn4", "space_group": "R-3m", "property": "optical response and colour of a metal", "method": {"name": "r²SCAN", "program": "dft", "known_error": "In our tests on 21 metals, its reflectance near 633 nm missed the measured one by 4 percentage points in the median, but by 19 to 28 in copper, TiN and AuAl₂, and in an earlier test by 38 in VN."}, "notes": ["The spectrum is that of independent particles, without local fields or spin–orbit coupling. The free electrons' damping isn't calculated, but taken as 0.1 eV. The transitions between bands are smeared by 0.1 eV, and their lifetimes, which would smooth peaks and dips, are left out.", "A reflectance is a flat surface's at normal incidence, and the colour is that of its mirror reflection in daylight. They and ε are means over polarisations. The film is free-standing and has that mean ε, and the sunlight is AM1.5G. The sphere is far smaller than the wavelength, and a value for a range is a mean over photon energy. The dip is the lowest clear local minimum from 390 to 750 nm, and its place is only rough.", "r²SCAN puts the filled d bands of Au too high, so any transitions from them begin too low, in a true metal by some tenths of an eV.", "The lowest plasmon is taken as the first energy at which ε₁ rises through zero with an ε₂ under 2, or under 5 if that zero is sharp. The strongest peak of energy loss can lie far higher. Over 8 eV ε₁ often grazes zero, so the plasmon can be many eV wide, and another zero could have counted. Its energy hasn't been tested against measurement."], "values": {"unscreened_plasma_energy_of_free_electrons_eV": 9.02, "least_unscreened_plasma_energy_over_polarisations_eV": 8.77, "polarisation_of_plasmon_and_onset": "none, as they are those of the mean ε", "lowest_plasmon_eV": 11.99, "interband_onset_eV": null, "reflectance_percent": {"450 nm": 59, "550 nm": 60, "633 nm": 76, "650 nm": 81}, "permittivity_at_633_nm": {"ε1": -11, "ε2": 6.7}, "dip_in_reflectance": {"wavelength_nm": 520, "reflectance_percent": 58}, "interband_ε2": {"0.5 eV": 53, "0.75 eV": 27, "1 eV": 9.7, "1.25 eV": 4.9, "1.5 eV": 3.2, "2 eV": 6.4, "3 eV": 12, "5 eV": 3.9}, "plasmonic_quality_−ε1/ε2_at_633_nm": 1.7, "colour_CIELAB": {"L*": 83, "a*": 7, "b*": 3, "C*": 8}, "sunlight_absorbed_by_an_opaque_piece_percent": 19, "daylight_through_a_10_nm_film_percent": 36, "width_of_hyperbolic_range_eV": 0.0, "absorption_of_a_small_sphere_in_water_um2_per_um3": {"400 to 700 nm": 19, "700 to 1350 nm": 0.98}, "mean_interband_ε2_from_800_to_2500_nm": 16}, "structure": {"cell": {"a": 4.373, "c": 21.603}, "sites": [["Cu", "3a", 0, 0, 0], ["Au", "3b", 0, 0, 0.5], ["Au", "6c", 0, 0, 0.2539], ["Zn", "6c", 0, 0, 0.1227], ["Zn", "6c", 0, 0, 0.374]], "relaxed_in": "r²SCAN", "starting_structure": "a calculated one from the Alexandria database"}, "ground_state": {"method": "r²SCAN", "program": "dft", "energy_above_hull_meV_per_atom": 20, "magnetic_order": "none"}, "notes_on_the_results": {"notes": ["The free electrons' plasma energy is 9.02 eV (9.1 across c and 8.8 along c). The mean ε₁ first rises through zero at 7.11 eV, but with an ε₂ of 3.0 that is too damped to count as a plasmon. With such a loss a zero counts only if its width is under a fifth of its energy, and this one's width is 6.61 eV. The lowest zero that is sharp, or has little loss, is the plasmon at 11.99 eV.", "Up to 8 eV, the mean ε₂ of the transitions between bands has a local peak of 12 at 2.7 eV. It is already over 1 at 0.3 eV, the lowest energy that is looked at, so no onset is given. A clear window, in which it stays under 1 just above the plasmon, is looked for only where the plasmon lies under 5 eV.", "At 633 nm, depending on the polarisation, it reflects 79% across c and 70% along c, a contrast of 9 points.", "The absorption of a small sphere of it in water has no strong, clear peak between 0.5 and 5 eV, but rises to 120 μm² per μm³ by 5 eV. The sphere's plasmon needs ε₁ near −3.5 and a small ε₂.", "From 7.00 eV to 7.15 eV, ε₁ is negative for one polarisation and positive for another. But to count as hyperbolic it has to be larger in size than ε₂ in both, and no such range is 0.05 eV wide. Within that stretch it comes nearest at 7.09 eV, where ε is −0.07 + 3.0i across c and 0.07 + 3.1i along c."]}, "run_times": {"this_property": ["r²SCAN single point with independent-particle optics (8 atoms, 500 k-points, 101 bands, k·p interpolation between the k-points): 62 s on 4 vCPUs (AMD EPYC)."]}}